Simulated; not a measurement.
{"formula": "BaIrO3", "space_group": "R-3m", "property": "Bader charges", "method": {"name": "r²SCAN, with Bader's analysis of the density", "program": "our DFT code", "known_error": "In our tests on over 100 crystals, our DFT code's and VASP's mean charges of an element differed by 0.01 e in the median, and by about 0.3 e at most, in perchlorates, where our DFT code's match a calculation with all the electrons."}, "notes": ["Sites are numbered by element in the order of the structure's list, and are given only where an element's atoms differ by 0.05 e or more.", "A Bader charge is not an oxidation state: in a salt it's usually smaller, and in an alloy it also counts how the atoms share the space.", "Our own script averages the atoms' charges, and gives any maximum of the density on a bond between two like atoms of a non-metal or metalloid to those atoms.", "Electrons between the atoms, as in an electride, count as an atom's unless the density has a maximum there.", "The values leave out spin–orbit coupling.", "The remaining notes are on the crystal's structure and ground state.", "Without a U, r²SCAN can turn an insulating oxide or halide with moments into a metal.", "r²SCAN can give a metal moments that are too large, or that the real one lacks, and can choose the wrong order."], "caution": "The crystal's structure or ground state is in some doubt; see the notes after the results.", "structure": {"cell": {"a": 5.782, "c": 21.794}, "sites": [["Ba", "3a", 0, 0, 0], ["Ba", "6c", 0, 0, 0.22], ["Ir", "3b", 0, 0, 0.5], ["Ir", "6c", 0, 0, 0.3846], ["O", "9e", 0.5, 0, 0], ["O", "18h", 0.1582, 0.8418, 0.5583]], "relaxed_in": "r²SCAN", "starting_structure": "a calculated one from the Alexandria database"}, "values": {"mean_charges_e": {"Ba": 1.64, "Ir": 1.66, "O": -1.1}, "charges_of_unlike_sites_e": {"Ir1": 1.56, "Ir2": 1.71, "O1": -1.15, "O2": -1.07}, "mean_basin_volumes_Å3": {"Ba": 22.3, "Ir": 11.6, "O": 12.1}}, "ground_state": {"method": "r²SCAN", "program": "our DFT code", "energy_above_hull_meV_per_atom": 17, "magnetic_order": "antiferromagnetic", "kind_of_order_is_decided_in_this_method": false}, "notes_on_the_results": {"notes": ["The remaining notes are on the crystal's structure and ground state.", "The crystal lies 17 meV per atom above another structure of this formula, one from our own calculations in space group Pnma.", "Another structure of this formula, a measured one (COD 4124001) in space group C2/m, lies 6 meV per atom below the crystal.", "The magnetic order is undecided, since the lowest states are too close to rank with confidence.", "The Ir ions lie on a symmetry axis and, by a rough count from the net moment, may have their d level partly filled. Uniform strains that split it led to no clearly lower state, but no run started from a Jahn–Teller distortion that alternates from ion to ion. So r²SCAN could have missed a gap that needs such a distortion, or an order of the orbitals or charges.", "Spin–orbit coupling takes the ground state's largest spin moment from 0.26 to 0.06 μB."]}, "run_times": {"this_property": ["Our DFT code, r²SCAN single point with Bader charges (30 atoms, 392 k-points, spin-polarised): 86 s on 16 vCPUs (AMD EPYC)."]}}